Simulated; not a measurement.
{"formula": "BaGa4O7", "space_group": "Pmn2_1", "property": "large polarons", "method": {"name": "r²SCAN, by Fröhlich's model and Feynman's solution of it, from the band masses, the Born charges and the vibrations at Γ", "program": "dft", "known_error": "In our tests on six simple semiconductors and halides, the electrons' coupling lay within 20% of the value that follows from measurements in five (listed by Devreese, arXiv:cond-mat/0004497) and was half of it in CuCl (whose measured phonon we took from memory), and holes, edges of d or f bands and compounds of Pb, Bi or Po weren't tested."}, "notes": ["Masses are in electron masses, at the polar phonons' energy from each band edge, and α is the Fröhlich coupling. The model leaves out short-range forces, which can trap a carrier whatever its α.", "The remaining notes are on the crystal's structure and ground state.", "The gap in r²SCAN is typically 20 to 30% too narrow, by our tests."], "structure": {"cell": {"a": 13.109, "b": 5.237, "c": 4.985}, "sites": [["Ba", "2a", 0, 0.1772, 0], ["Ga", "4b", 0.1172, 0.6782, 0.4955], ["Ga", "4b", 0.249, 0.1871, 0.4841], ["O", "2a", 0, 0.8244, 0.3799], ["O", "4b", 0.1265, 0.7232, 0.8597], ["O", "4b", 0.1282, 0.3399, 0.4109], ["O", "4b", 0.2319, 0.8505, 0.3551]], "relaxed_in": "r²SCAN", "starting_structure": "a calculated one from the Alexandria database"}, "values": {"electron_frohlich_coupling": 2.76, "electron_polaron_binding_meV": 111, "electron_polaron_mass_m_e": 0.64, "hole_frohlich_coupling": null, "hole_polaron_binding_meV": null, "hole_polaron_mass_m_e": null, "mean_longitudinal_polar_phonon_meV": 39}, "ground_state": {"method": "r²SCAN", "program": "dft", "energy_above_hull_meV_per_atom": 37, "magnetic_order": "none"}, "notes_on_the_results": {"notes": ["ε∞ is 3.28 and ε₀ is 12.7, and 1/ε∞ − 1/ε₀, as a mean over directions, is 0.225. The longitudinal polar modes that screen most lie between 12 and 96 meV. One mean stands for them only roughly.", "Electrons, at Γ: the conductivity mass is 0.36, and α uses ⟨√m⟩² = 0.36. Summed over the polar modes, α is 2.76, and with a mean phonon of 39 meV the length √(ħ/2mω) is 16.6 Å. The polaron is bound by 111 meV, and its mass is 0.64.", "Holes, at Γ: by our interpolation, one of their bands is flat, or curves the other way, in some direction, so no mass is given, and the model isn't applied.", "Each band within 0.12 eV of an edge is calculated out to 0.4 Å⁻¹ from it, and interpolated smoothly between the calculated directions. The conductivity mass is from the carriers' mean squared speed in those bands, by Boltzmann's weights. Their kT is set to two fifths of the phonons' energy, so that a parabolic band's current would be carried at that energy.", "For the coupling and the range of masses, a band is taken as a parabola in each direction, which understates α and the polaron's mass where it flattens further out. Where it doesn't reach the phonons' energy, the parabola is fitted where it comes nearest to that, and is rough. In the coupling, a split-off band counts by its Boltzmann factor at 300 K, or is left out if it's over 0.04 eV away and flat in some direction. A polaron's mass is the conductivity mass times the factor that Feynman's whole solution gives for the ellipsoid that best fits its band.", "The remaining notes are on the crystal's structure and ground state.", "The crystal lies 37 meV per atom above another structure of this formula, one built by analogy with a form of BaFe₄O₇, in space group P6_3/m."]}, "run_times": {"this_property": ["r²SCAN DFPT Γ-point phonons, permittivity and Born charges with their ground state (24 atoms, 32 k-points, further k-points of its own for the field's response): 2.0 min on 16 vCPUs (AMD EPYC).", "r²SCAN single point with band energies (24 atoms, 32 k-points, bands at 56 k-points): 20 s on 16 vCPUs (AMD EPYC).", "r²SCAN single point with band energies, 2 runs (24 atoms, 32 k-points): 26 s (bands at 5 k-points) and 6.2 min (bands at 169 k-points) on 4 vCPUs.", "Together these used 64 vCPU-minutes."]}}